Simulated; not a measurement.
{"formula": "MgHg2Cd2Se5", "space_group": "I-4m2", "property": "dielectric response", "method": {"name": "r²SCAN perturbation theory for the field, and r²SCAN+rVV10 finite displacements for the vibrations, at 0 K", "program": "dft", "known_error": "In our tests against measurements, in r²SCAN, electronic permittivities of main-group and closed-shell compounds were typically 4% too high (65 crystals), and static ones under 20 were 4% off (85, mostly measured at room temperature)."}, "notes": ["In our tests on crystals that have gaps under 1.5 eV and no Pb or Bi, the electronic permittivity was up to 40% off.", "The indices and the reflectance, at normal incidence, hold well below the gap and above the vibrations, and the polarisability is by Clausius and Mossotti's relation. A single permittivity is a mean over directions, and the single index and the reflectance follow from the mean electronic permittivity. The principal indices are listed lowest first, and the birefringence is their spread.", "Tensors have x along a and y in the plane of a and b, and a Born tensor is that of the atom at its site's listed position, with a row for each direction of the field. An element's sites are numbered in the structure's order.", "The listed frequencies are harmonic, at Γ and transverse, with each degenerate set given once. Stability away from Γ wasn't calculated.", "The static permittivity is for a cell that keeps its shape, so it leaves out any part from a piezoelectric strain.", "The values leave out spin–orbit coupling.", "The remaining notes are on the crystal's structure and ground state.", "Without spin–orbit coupling, a narrow gap in r²SCAN+rVV10 of a compound of Sb, Te, Hg or Tl can be too wide as well as too narrow."], "caution": "Some of these results are doubtful; see the notes after them.", "values": {"static_permittivity": 13.7, "electronic_permittivity": 7.87, "ionic_permittivity": 5.82, "refractive_index": 2.81, "principal_refractive_indices": [2.698, 2.859, 2.859], "birefringence": 0.16, "reflectance_below_the_gap": 0.225, "electronic_polarisability_Å3_per_formula_unit": 46.8, "static_permittivity_tensor": [[14.8, 0, 0], [0, 14.8, 0], [0, 0, 11.5]], "electronic_permittivity_tensor": [[8.17, 0, 0], [0, 8.17, 0], [0, 0, 7.28]], "born_charges_e": [{"site": "Mg", "mean": 2.1, "tensor": [[1.85, 0, 0], [0, 1.85, 0], [0, 0, 2.6]]}, {"site": "Hg", "mean": 2.74, "tensor": [[2.97, 0, 0], [0, 3.05, 0], [0, 0, 2.18]]}, {"site": "Cd", "mean": 2.3, "tensor": [[2.33, 0, 0], [0, 2.15, 0], [0, 0, 2.42]]}, {"site": "Se1", "mean": -2.55, "tensor": [[-2.82, 0, 0], [0, -2.82, 0], [0, 0, -2.0]]}, {"site": "Se2", "mean": -2.35, "tensor": [[-2.34, 0, 0], [0, -2.04, 0], [0, 0, -2.65]]}, {"site": "Se3", "mean": -2.47, "tensor": [[-2.81, 0, 0], [0, -2.35, 0], [0, 0, -2.25]]}], "infrared_active_frequencies_cm-1": [13, 25, 35, 59, 70, 136, 147, 154, 157, 175, 180, 180, 278, 298], "permittivity_that_each_adds": [0.04, 1.06, 0.02, 0.11, 0.08, 2.37, 0.35, 0.69, 0.0, 0.27, 0.22, 0.09, 0.3, 0.21], "other_optical_frequencies_cm-1": [64, 103, 173, 195], "highest_polar_longitudinal_frequency_cm-1": 313}, "structure": {"cell": {"a": 4.307, "c": 30.347}, "sites": [["Mg", "2a", 0, 0, 0], ["Hg", "4e", 0, 0, 0.1987], ["Cd", "4e", 0, 0, 0.403], ["Se", "2c", 0, 0.5, 0.25], ["Se", "4f", 0, 0.5, 0.0463], ["Se", "4f", 0, 0.5, 0.6473]], "relaxed_in": "r²SCAN+rVV10", "starting_structure": "a calculated one, made by putting other elements into a structure from the Materials Project or the Crystallography Open Database and relaxing it with the learned potential PET-OMat"}, "ground_state": {"method": "r²SCAN+rVV10", "program": "dft", "energy_above_hull_meV_per_atom": 19, "magnetic_order": "none"}, "notes_on_the_results": {"notes": ["The least direct gap is only 0.50 eV in r²SCAN, whose gaps are usually too narrow, so the electronic permittivity and the figures that follow from it may be too large. In our tests r²SCAN's ε∞ was 7% above measurement in GaAs, but 29% in Cu₂O, whose band edge has d states.", "Of the 5.82 that the ions add to the mean permittivity, 2.37 comes from the vibration at 136 cm⁻¹ (kinetic energy 77% Se and 20% Hg), 1.06 from that at 25 cm⁻¹ (41% Hg, 30% Cd and 28% Se) and 0.69 from that at 154 cm⁻¹ (76% Se and 20% Hg). The polar vibrations' mean frequency, weighted by what each adds and taken over inverse squares, is 54 cm⁻¹. That leaves out those under 25 cm⁻¹, which together add only 0.04.", "The lowest optical vibration's kinetic energy is 83% Hg and 15% Se, and the highest one's 85% Mg and 14% Se.", "The lowest frequency is too near zero to tell whether the crystal would distort, since for such a vibration a real one under 20 cm⁻¹ can't be told from an imaginary one."]}, "run_times": {"this_property": ["r²SCAN+rVV10 finite-difference Γ-point phonons with their ground state (10 atoms, 144 k-points): 4.9 min on 16 vCPUs (AMD EPYC).", "r²SCAN DFPT permittivity and Born charges with their ground state (10 atoms, 144 k-points, 432-point k-mesh for the field's response in a reduced basis): 5.0 min on 16 vCPUs (AMD EPYC).", "r²SCAN DFPT permittivity and Born charges with their ground state (10 atoms, 675 k-points, 3,168-point k-mesh for the field's response in a reduced basis): 44 min on 32 vCPUs (Intel Xeon).", "Together these used 26 vCPU-hours."]}}